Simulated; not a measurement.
{"formula": "Zr6Pd16Al7", "space_group": "Fm-3m", "property": "optical response and colour of a metal", "method": {"name": "r²SCAN", "program": "dft", "known_error": "In our tests on 21 metals, its reflectance near 633 nm missed the measured one by 4 percentage points in the median, but by 19 to 28 in copper, TiN and AuAl₂, and in an earlier test by 38 in VN."}, "notes": ["The spectrum is that of independent particles, without local fields or spin–orbit coupling. The free electrons' damping isn't calculated, but taken as 0.1 eV. The transitions between bands are smeared by 0.1 eV, and their lifetimes, which would smooth peaks and dips, are left out.", "A reflectance is a flat surface's at normal incidence, and the colour is that of its mirror reflection in daylight. They and ε are means over polarisations. The film is free-standing and has that mean ε, and the sunlight is AM1.5G. The sphere is far smaller than the wavelength, and a value for a range is a mean over photon energy.", "The lowest plasmon is taken as the first energy at which ε₁ rises through zero with an ε₂ under 2, or under 5 if that zero is sharp. The strongest peak of energy loss can lie far higher. Over 8 eV ε₁ often grazes zero, so the plasmon can be many eV wide, and another zero could have counted. Its energy hasn't been tested against measurement."], "structure": {"cell": {"a": 12.32}, "sites": [["Zr", "24e", 0.2966, 0, 0], ["Pd", "32f", 0.1176, 0.1176, 0.1176], ["Pd", "32f", 0.3377, 0.3377, 0.3377], ["Al", "4a", 0, 0, 0], ["Al", "24d", 0, 0.25, 0.25]], "relaxed_in": "r²SCAN", "starting_structure": "a guess, made by putting other elements into another crystal's structure, and relaxing or resizing it with learned potentials"}, "values": {"unscreened_plasma_energy_of_free_electrons_eV": 2.83, "lowest_plasmon_eV": 13.75, "interband_onset_eV": null, "reflectance_percent": {"450 nm": 55, "550 nm": 56, "633 nm": 57, "650 nm": 57}, "permittivity_at_633_nm": {"ε1": -3.5, "ε2": 19}, "interband_ε2": {"0.5 eV": 138, "0.75 eV": 103, "1 eV": 44, "1.25 eV": 27, "1.5 eV": 21, "2 eV": 19, "3 eV": 12, "5 eV": 6.3}, "plasmonic_quality_−ε1/ε2_at_633_nm": 0.19, "colour_CIELAB": {"L*": 80, "a*": 0, "b*": 1, "C*": 1}, "sunlight_absorbed_by_an_opaque_piece_percent": 36, "daylight_through_a_10_nm_film_percent": 24, "absorption_of_a_small_sphere_in_water_um2_per_um3": {"400 to 700 nm": 17, "700 to 1350 nm": 5.1}, "mean_interband_ε2_from_800_to_2500_nm": 60}, "ground_state": {"method": "r²SCAN", "program": "dft", "energy_above_hull_meV_per_atom": 0, "magnetic_order": "none"}, "notes_on_the_results": {"notes": ["The mean ε₁ first rises through zero at 0.33 eV, but with an ε₂ of 167 that is too damped to count as a plasmon. The lowest zero that is sharp, or has little loss, is the plasmon at 13.75 eV.", "The mean ε₂ of the transitions between bands is already over 1 at 0.3 eV, the lowest energy that is looked at, so no onset is given. A clear window, in which it stays under 1 just above the plasmon, is looked for only where the plasmon lies under 5 eV.", "The absorption of a small sphere of it in water has no strong, clear peak between 0.5 and 5 eV, but rises to 83 μm² per μm³ by 5 eV. The sphere's plasmon needs ε₁ near −3.5 and a small ε₂."]}, "run_times": {"this_property": ["r²SCAN single point with independent-particle optics (29 atoms, 5×5×5 k-mesh, 443 bands, k·p interpolation between the k-points): 3.7 min on 4 vCPUs (Intel Xeon)."]}}